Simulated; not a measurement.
{"formula": "NaBaBO3", "space_group": "C2/m", "property": "band gap", "method": {"name": "HSE06, without phonons or spin–orbit coupling, but for the values that name the coupling", "program": "dft"}, "structure": {"cell": {"a": 9.569, "b": 5.561, "c": 6.155, "beta": 99.03}, "sites": [["Na", "2a", 0, 0, 0], ["Na", "2c", 0, 0, 0.5], ["Ba", "4i", 0.3336, 0, 0.2571], ["B", "4i", 0.332, 0, 0.7485], ["O", "4i", 0.2016, 0, 0.8198], ["O", "8j", 0.1024, 0.2857, 0.2896]], "relaxed_in": "r²SCAN", "starting_structure": "a measured one from the Crystallography Open Database"}, "values": {"band_gap_eV": 5.53, "gap_type": "direct", "valence_top_at": "Γ", "conduction_bottom_at": "Γ", "least_direct_gap_eV": 5.53, "band_gap_with_spin_orbit_eV": 5.54}, "ground_state": {"method": "r²SCAN", "program": "dft", "energy_above_hull_meV_per_atom": 0, "band_gap_eV": 4.47, "magnetic_order": "none"}, "notes_on_the_results": {"notes": ["The gap with spin–orbit coupling is HSE06's, plus the 0.01 eV that the coupling adds to the gap in r²SCAN on this structure."], "on_the_method": {"known_error": "In our tests on crystals other than halides to which it gave 4 to 6 eV, HSE06 missed 14 measured band gaps by 0.4 eV on average, nearly always too narrow, and 28 edges of absorption by as much, either way."}}, "run_times": {"this_property": ["HSE06 single point with band energies (12 atoms, 36 k-points, bands at 3 k-points): 12 s on 16 vCPUs (AMD EPYC).", "r²SCAN+SOC single point with band energies (12 atoms, 48 k-points, with a search for the band edges over many further k-points): 8 s on 16 vCPUs (AMD EPYC).", "Together these used 5.3 vCPU-minutes.", "Of these, the runs added for a study of the band edges with spin–orbit coupling (methods run: r²SCAN+SOC) used 2.1 vCPU-minutes.", "A calculation may also rest on runs that weren't added for it."]}}